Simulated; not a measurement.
{"material": "amorphous InGaZnO₄", "defect": "Re in place of Ga", "method": "These results are calculated by density functional theory, in the hybrid HSE06 unless a key names another functional. The film is modelled by 6 periodic cells, with no surface, which were chosen from 8 for a low energy and a wide gap. First the learned potential PET-MAD-S 1.6 quenched them from the melt at about 60 K/ps, with springs to keep hot anions from pairing. r²SCAN then aged each by keeping whichever of over 100 local disturbances lowered it, and r²SCAN+rVV10 relaxed it to zero stress. Plain r²SCAN then relaxed its atoms once more. Each site is a random Ga atom of a cell. The film only relaxes about the defect, and isn't melted or annealed with it, so an impurity that was there during growth may be bonded otherwise. Our plane-wave PAW DFT code relaxed each charge at fixed volume and spin, first in r²SCAN (500 eV) from distorted starts and from the neighbouring charges' structures, and then in HSE06 (450 eV) from the best of those, at the k-point (¼, ¼, ¼), with Γ too for the band edges. Spin–orbit coupling and zero-point motion are left out. Charged cells have Kumagai and Oba's correction, and vertical levels that of Gake et al., both in our own code, with the film's dielectric constants from perturbation theory in r²SCAN, at Γ in one to three of its cells.", "known_error": "In our tests, mostly on vacancies, H and main-group guests in oxides and nitrides, a site's thermodynamic level in HSE06 moved by 0.05 eV in VASP at the same structures (root mean square), by 0.2 in a cell four times as large, and by 0.2 with 60% more starts, which moved a mean of six sites by 0.1. Most hardly moved, and a few by 1 eV or more. Those starts moved HSE06's vertical levels by 0.4 eV, and formation energies in both HSE06 and r²SCAN by 0.2, apart from two sites in Si₃N₄. Where we compared them, HSE06's gaps of such cells lay from about 1.5 eV under measured ones (SiO₂ and AlN) to about 1 over (Nb₂O₅), so whether a level near an edge is in a real film's gap isn't settled.", "check_against_measurements": "In HSE06, eleven vertical levels in amorphous oxides were 0.9 eV from measured absorption, photoemission and detrapping energies (root mean square), which misses our bar of 0.6, though an absorption also has the attraction that these leave out. The error in a change was 1.2 eV, against 2.1 for predicting none. HSE06's thermodynamic levels in two silicate glasses failed against redox potentials in melts: under 80% of pairs were in order, and changes were worse than predicting none. A melt compensates each charge and these cells don't, and the errors follow the defect's charge, by about 1 eV for each unit.", "definitions": "A level is the Fermi level at which two relaxed charges are equal in energy, whatever barrier lies between them. A vertical level keeps the atoms of its first charge, and has no attraction between electron and hole. Each method's edges are its own highest filled and lowest empty levels of the same cell with nothing added. They can be tail states, and they and the film's own traps can lie on the miscoordinated atoms that a fast quench leaves. U is the level at which a charge gains an electron less that at which it loses one. It is given only at sites where every carrier is on or beside the defect, and the spin on the Re changes in both steps with no bond between anions made or broken, so its mean needn't be the difference of the mean levels. A carrier counts as spread if under about half of it lies in a sphere of 15 atoms' volume. So small a cell can't hold a shallow, hydrogen-like state. A state with no unpaired electron is spin-restricted. Each method has its own state of each charge, which is the lowest that it found, except that one with a spread carrier has to be 0.7 eV lower to count, and one with a carrier trapped elsewhere 0.5 eV. Charges that weren't tried can be lower, as the film itself can trap further carriers. A bond is any contact within 0.45 Å of the covalent radii's sum that no third atom bridges at over 80°. Formation energies have the Fermi level at the method's own valence edge, and exchange atoms with hcp Re and α-Ga. They leave out what the glass itself gained, where undoing the defect shows a gain. If the Re held all the change, its formal valence would be the charge plus 3.", "charges_tried": ["+3", "+2", "+1", "0", "−1"], "charges_left_out_as_too_large_for_the_cell": ["+4"], "sites": 6, "levels": [{"charges": "+3/+2", "above_valence_edge_in_hse06_ev": {"mean": 1.77, "standard_deviation": 0.22, "sites": 6}, "below_conduction_edge_in_hse06_ev": {"mean": 0.92, "standard_deviation": 0.17, "sites": 6}, "above_valence_edge_by_site_in_hse06_ev": [1.79, 1.83, 1.51, 2.06, 1.52, 1.92], "above_valence_edge_in_r2scan_ev": {"mean": 1.06, "standard_deviation": 0.23, "sites": 6}}, {"charges": "+2/+1", "above_valence_edge_in_hse06_ev": {"mean": 2.52, "standard_deviation": 0.61, "sites": 6}, "below_conduction_edge_in_hse06_ev": {"mean": 0.17, "standard_deviation": 0.53, "sites": 6}, "above_valence_edge_by_site_in_hse06_ev": [2.64, 2.24, 2.26, 3.63, 1.86, 2.51], "above_valence_edge_in_r2scan_ev": {"mean": 1.73, "standard_deviation": 0.46, "sites": 6}, "notes_on_hse06": ["At 1 of the 6 sites it lies above the conduction edge, so charge +1 is at best metastable."]}, {"charges": "+1/0", "above_valence_edge_in_hse06_ev": {"mean": 2.95, "standard_deviation": 0.2, "sites": 4}, "below_conduction_edge_in_hse06_ev": {"mean": -0.28, "standard_deviation": 0.21, "sites": 4}, "above_valence_edge_by_site_in_hse06_ev": [3.24, 2.9, null, 2.77, 2.88, null], "above_valence_edge_in_r2scan_ev": {"mean": 2.19, "standard_deviation": 0.35, "sites": 5}, "notes_on_hse06": ["At 3 of the 6 sites it lies above the conduction edge, so charge 0 is at best metastable.", "At 2 of the 6 sites there is no value, as a carrier is spread over the cell at charge 0.", "At 1 of the 6 sites neither charge is the lowest anywhere in the gap."]}, {"charges": "0/−1", "above_valence_edge_in_hse06_ev": {"mean": 3.12, "standard_deviation": 0.06, "sites": 2}, "below_conduction_edge_in_hse06_ev": {"mean": -0.43, "standard_deviation": 0.05, "sites": 2}, "above_valence_edge_by_site_in_hse06_ev": [3.17, 3.08, null, null, null, null], "above_valence_edge_in_r2scan_ev": {"mean": 2.24, "standard_deviation": 0.06, "sites": 2}, "notes_on_hse06": ["At 2 of the 6 sites it lies above the conduction edge, so charge −1 is at best metastable.", "At 2 of the 6 sites there is no value, as a carrier is spread over the cell at charge 0 and −1.", "At 2 of the 6 sites there is no value, as a carrier is spread over the cell at charge −1."]}, {"charges": "+2/0", "above_valence_edge_in_hse06_ev": {"mean": 2.77, "standard_deviation": 0.37, "sites": 4}, "below_conduction_edge_in_hse06_ev": {"mean": -0.1, "standard_deviation": 0.25, "sites": 4}, "above_valence_edge_by_site_in_hse06_ev": [2.94, 2.57, null, 3.2, 2.37, null], "above_valence_edge_in_r2scan_ev": {"mean": 1.95, "standard_deviation": 0.29, "sites": 5}, "notes_on_hse06": ["At 2 of the 6 sites it lies above the conduction edge, so charge 0 is at best metastable.", "At 2 of the 6 sites there is no value, as a carrier is spread over the cell at charge 0."]}, {"charges": "+1/−1", "above_valence_edge_in_hse06_ev": {"mean": 3.09, "standard_deviation": 0.15, "sites": 2}, "below_conduction_edge_in_hse06_ev": {"mean": -0.4, "standard_deviation": 0.04, "sites": 2}, "above_valence_edge_by_site_in_hse06_ev": [3.2, 2.99, null, null, null, null], "above_valence_edge_in_r2scan_ev": {"mean": 2.15, "standard_deviation": 0.13, "sites": 2}, "notes_on_hse06": ["At 4 of the 6 sites there is no value, as a carrier is spread over the cell at charge −1.", "At 2 of the 6 sites it lies above the conduction edge, so charge −1 is at best metastable."]}], "vertical_levels": [{"from_charge": "+3", "to_charge": "+2", "above_valence_edge_in_hse06_ev": {"mean": 2.77, "standard_deviation": 0.16, "sites": 6}, "below_conduction_edge_in_hse06_ev": {"mean": -0.08, "standard_deviation": 0.1, "sites": 6}, "above_valence_edge_by_site_in_hse06_ev": [2.94, 2.62, 2.62, 2.91, 2.63, 2.9], "notes_on_hse06": ["At 5 of the 6 sites it lies within the conduction band."]}, {"from_charge": "+2", "to_charge": "+3", "above_valence_edge_in_hse06_ev": {"mean": 0.47, "standard_deviation": 0.46, "sites": 6}, "below_conduction_edge_in_hse06_ev": {"mean": 2.22, "standard_deviation": 0.38, "sites": 6}, "above_valence_edge_by_site_in_hse06_ev": [0.5, 0.16, 0.16, 1.26, 0.04, 0.71]}, {"from_charge": "+1", "to_charge": "+2", "above_valence_edge_in_hse06_ev": {"mean": 1.05, "standard_deviation": 0.43, "sites": 6}, "below_conduction_edge_in_hse06_ev": {"mean": 1.64, "standard_deviation": 0.33, "sites": 6}, "above_valence_edge_by_site_in_hse06_ev": [1.43, 0.83, 1.19, 1.39, 0.28, 1.17]}, {"from_charge": "0", "to_charge": "+1", "above_valence_edge_in_hse06_ev": {"mean": 1.53, "standard_deviation": 0.26, "sites": 4}, "below_conduction_edge_in_hse06_ev": {"mean": 1.13, "standard_deviation": 0.15, "sites": 4}, "above_valence_edge_by_site_in_hse06_ev": [1.69, 1.32, null, 1.82, 1.3, null], "notes_on_hse06": ["At 2 of the 6 sites there is no value, as a carrier lay away from the defect, the orbital nearest the gap wasn't the defect's, the changed state wasn't found on it, or a calculation failed. The mean leaves such sites out."]}, {"from_charge": "−1", "to_charge": "0", "above_valence_edge_in_hse06_ev": {"mean": 1.87, "standard_deviation": 0.04, "sites": 2}, "below_conduction_edge_in_hse06_ev": {"mean": 0.82, "standard_deviation": 0.15, "sites": 2}, "above_valence_edge_by_site_in_hse06_ev": [1.84, 1.9, null, null, null, null], "notes_on_hse06": ["At 4 of the 6 sites there is no value, as a carrier lay away from the defect, the orbital nearest the gap wasn't the defect's, the changed state wasn't found on it, or a calculation failed. The mean leaves such sites out."]}], "u_by_charge_in_hse06_ev": {"+2": {"mean": 0.75, "standard_deviation": 0.45, "sites": 6}, "+1": {"mean": 0.35, "standard_deviation": 0.83, "sites": 4}, "0": {"mean": 0.05, "standard_deviation": 0.18, "sites": 2}}, "states_in_hse06": [{"charge": "+3", "sites_by_where_its_carriers_lie": {"on or beside the defect": 6}, "sites_where_it_is_the_lowest_of_the_charges_tried_somewhere_in_the_gap": 6, "sites_by_unpaired_electrons": {"1": 6}, "sites_by_element_with_most_spin": {"Re": 6}, "spin_on_the_added_Re_where_the_state_has_unpaired_electrons": {"mean": 0.71, "standard_deviation": 0.04, "sites": 6}, "bonds_of_the_added_Re": {"O": {"mean_number": 5.7, "mean_length_angstrom": 1.91}}, "formation_energy_in_r2scan_ev": {"mean": -1.33, "standard_deviation": 0.94, "sites": 6}}, {"charge": "+2", "sites_by_where_its_carriers_lie": {"on or beside the defect": 6}, "sites_where_it_is_the_lowest_of_the_charges_tried_somewhere_in_the_gap": 6, "sites_by_unpaired_electrons": {"2": 5, "0": 1}, "sites_by_element_with_most_spin": {"Re": 5}, "spin_on_the_added_Re_where_the_state_has_unpaired_electrons": {"mean": 1.43, "standard_deviation": 0.04, "sites": 5}, "bonds_of_the_added_Re": {"O": {"mean_number": 5.5, "mean_length_angstrom": 1.95}}, "formation_energy_in_r2scan_ev": {"mean": -0.28, "standard_deviation": 0.77, "sites": 6}}, {"charge": "+1", "sites_by_where_its_carriers_lie": {"on or beside the defect": 6}, "sites_where_it_is_the_lowest_of_the_charges_tried_somewhere_in_the_gap": 5, "sites_by_unpaired_electrons": {"3": 6}, "sites_by_element_with_most_spin": {"Re": 6}, "spin_on_the_added_Re_where_the_state_has_unpaired_electrons": {"mean": 2.19, "standard_deviation": 0.05, "sites": 6}, "bonds_of_the_added_Re": {"O": {"mean_number": 5.3, "mean_length_angstrom": 2.0}}, "formation_energy_in_r2scan_ev": {"mean": 1.46, "standard_deviation": 0.6, "sites": 6}}, {"charge": "0", "sites_by_where_its_carriers_lie": {"on or beside the defect": 4, "some spread over the cell": 2}, "sites_where_it_is_the_lowest_of_the_charges_tried_somewhere_in_the_gap": 0, "sites_by_unpaired_electrons": {"4": 2, "2": 1, "0": 1}, "sites_by_element_with_most_spin": {"Re": 3}, "spin_on_the_added_Re_where_the_state_has_unpaired_electrons": {"mean": 2.61, "standard_deviation": 0.81, "sites": 3}, "bonds_of_the_added_Re": {"O": {"mean_number": 5.0, "mean_length_angstrom": 2.05}, "In": {"mean_number": 0.2, "mean_length_angstrom": 2.86}, "Ga": {"mean_number": 0.2, "mean_length_angstrom": 2.5}}, "formation_energy_in_r2scan_ev": {"mean": 3.81, "standard_deviation": 0.36, "sites": 5}}, {"charge": "−1", "sites_by_where_its_carriers_lie": {"some spread over the cell": 4, "on or beside the defect": 2}, "sites_where_it_is_the_lowest_of_the_charges_tried_somewhere_in_the_gap": 0, "sites_by_unpaired_electrons": {"3": 2}, "sites_by_element_with_most_spin": {"Re": 2}, "spin_on_the_added_Re_where_the_state_has_unpaired_electrons": {"mean": 2.32, "standard_deviation": 0.01, "sites": 2}, "bonds_of_the_added_Re": {"O": {"mean_number": 5.0, "mean_length_angstrom": 2.06}, "Ga": {"mean_number": 0.5, "mean_length_angstrom": 2.62}, "In": {"mean_number": 0.5, "mean_length_angstrom": 2.78}}, "formation_energy_in_r2scan_ev": {"mean": 6.39, "standard_deviation": 0.31, "sites": 2}}], "film": {"cells": 6, "atoms_in_a_cell": {"Ga": 15, "In": 15, "O": 60, "Zn": 15}, "atoms_of_all_its_cells_by_number_of_bonds_in_r2scan": {"Ga": {"4": 48, "5": 37, "6": 5}, "In": {"5": 43, "6": 47}, "O": {"2": 1, "3": 147, "4": 210, "5": 2}, "Zn": {"3": 1, "4": 60, "5": 28, "6": 1}}, "density_in_r2scan_rvv10_g_per_cm3": 6.09, "static_dielectric_constant_in_r2scan": 12.78, "electronic_dielectric_constant_in_r2scan": 4.14, "gap_in_hse06_ev": 2.69, "gap_in_r2scan_ev": 1.5, "cells_found_to_trap_one_hole_stably_with_nothing_added_in_hse06": "6 of 6", "level_of_that_hole_above_valence_edge_in_hse06_ev": {"mean": 0.62, "standard_deviation": 0.11, "sites": 6}, "cells_found_to_trap_one_electron_stably_with_nothing_added_in_hse06": "0 of 6"}, "run_times": ["a batch of r²SCAN relaxations in our DFT code, 158 runs (105 atoms): 16 to 1,130 s each on 16 vCPUs (AMD EPYC, Intel Xeon).", "a batch of r²SCAN single points in our DFT code, 6 runs (105 atoms): 10 to 14 s each on 16 vCPUs (AMD EPYC).", "a batch of HSE06 relaxations in our DFT code, 51 runs (105 atoms): 73 to 3,282 s each on 16 vCPUs (AMD EPYC).", "a batch of HSE06 single points in our DFT code, 12 runs (105 atoms): 35 to 1,181 s each on 16 vCPUs (AMD EPYC)."]}